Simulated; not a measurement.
{"formula": "MgMnSiO5", "space_group": "P-1", "property": "band gap", "method": {"name": "HSE06, without phonons or spin–orbit coupling", "program": "dft", "known_error": "In our tests on 44 magnetic insulators of 3d metals, HSE06 missed the measured gap, mostly an edge of absorption, by 0.7 eV on average, and was usually too wide."}, "notes": ["Whether the gap is direct is judged in the zone of the magnetic cell, which is twice as large as the crystal's primitive cell and folds its bands.", "Excitations within a partly filled d shell can absorb light far below this gap.", "The remaining notes are on the crystal's structure and ground state.", "r²SCAN+U can choose the wrong magnetic order, or give one to a crystal that really has none."], "caution": "The crystal's structure or ground state is in some doubt; see the notes after the results.", "structure": {"cell": {"a": 5.048, "b": 5.313, "c": 6.762, "alpha": 105.61, "beta": 101.2, "gamma": 108.28}, "sites": [["Mg", "2i", 0.3508, 0.7117, 0.2701], ["Mn", "1a", 0, 0, 0], ["Mn", "1b", 0, 0, 0.5], ["Si", "2i", 0.3087, 0.6789, 0.7571], ["O", "2i", 0.0251, 0.6493, 0.8448], ["O", "2i", 0.1037, 0.9349, 0.2507], ["O", "2i", 0.2979, 0.3716, 0.6154], ["O", "2i", 0.3019, 0.8677, 0.5983], ["O", "2i", 0.4007, 0.2081, 0.0374]], "relaxed_in": "r²SCAN+U (U = 1.7 eV on Mn)", "starting_structure": "a calculated one from the Materials Project"}, "values": {"band_gap_eV": 3.22, "gap_type": "indirect", "least_direct_gap_eV": 3.33, "sizes_of_the_largest_moments_within_atomic_spheres_μB": {"Mn": 2.54}}, "ground_state": {"method": "r²SCAN+U", "program": "dft", "energy_above_hull_meV_per_atom": 62, "band_gap_eV": 2.0, "magnetic_order": "antiferromagnetic"}, "notes_on_the_results": {"notes": ["The remaining notes are on the crystal's structure and ground state.", "The crystal's relaxation moved far from the starting structure."]}, "run_times": {"this_property": ["HSE06 single point with band energies (32 atoms, 24 k-points, bands at 10 k-points, spin-polarised): 60 s on 16 vCPUs (AMD EPYC)."]}}